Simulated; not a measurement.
{"material": "amorphous SiO₂/largely crystalline HfO₂ with an oxide layer of 75% Ba and 25% Dy", "family": "dipole layers between amorphous silica and largely crystalline hafnia", "design": {"dopant": "Ba", "codopant": "Dy", "share": 25}, "added_cations_1e14_per_cm2": {"Ba": 5.44, "Dy": 1.81}, "method": "Learned potentials made this structure. NEP89 quenched the two films, and PET-MAD relaxed them, and then, with every mass set to 25 u, melted the middle of the stack at 5000 K, held it at 3200 K for 4.5 ps, cooled it to 1400 K in 9 ps and then to 100 K, and relaxed it. r²SCAN in our DFT code at 500 eV (PAW, Γ point, dipole correction) then relaxed it for up to 12 steps, towards 0.12 eV/Å. Atoms tagged 0 stayed where the potentials put them, and those tagged 2 moved as one body. The undoped stacks' and crystalline oxides' values were calculated beforehand in our DFT code, with the same PAW files. A threshold shift is the vacuum step of a blank, which is the same stack with a layer of HfO₂, less this stack's. The learned potential is poor for open 4f shells, so it melted Y in place of Dy, and only the DFT relaxation tells the two apart. There Dy is trivalent, with its 4f electrons held in the core, so their levels are left out of the gap.", "check_against_measurements": "This method missed its check: for six elements, differences between mean shifts were 0.32 V off, where 0.25 was allowed and predicting no change gives 0.44. That supports a large change's direction, and not its size. The other quantities are unchecked. No measured shift was compared for Ba. Measured with Dy alone, in other stacks: about −0.25 V from a 1 nm cap, of which an unknown share reached the interface (Van Elshocht et al., Journal of Vacuum Science and Technology B 27, 209, 2009).", "limits": "There is no silicon channel, gate metal or fixed charge, and the layer was put at the interface by hand. The potentials have no explicit long-range electrostatics. PET-MAD's energies favour large dipoles more than r²SCAN's do, so it probably exaggerates differences between layers. The slab's free faces can set its gap. The melt's height is fixed by an assumed volume for each oxide, which the added thickness mostly repeats.", "note": "This is one small glass. Its step scatters from glass to glass by 0.6 to 1.2 V, depending on the layer, so only the mean of many is a prediction. A state's shares are as our DFT code divides it among the atoms, and another division would give other shares.", "caution": "Some of these results are doubtful; see the notes after them.", "zero_of_the_shifts": "The blank only adds HfO₂ to HfO₂, which should shift nothing, yet its vacuum step lies 0.26 ± 0.05 V from that of the stack with no layer, for an unknown cause. So the zero of these shifts is unsure by about that much, and those from the blank were mostly more negative than the measured ones.", "threshold_shift_of_all_cells_V": {"mean": -1.202, "standard_error": 0.08, "cells": 128, "mean_from_the_stack_with_no_layer": -0.937}, "r2SCAN": {"vacuum_step_hafnia_less_silica_eV": -0.92, "slab_gap_eV": 4.06, "highest_filled_state_shares": {"O": 0.94, "Si": 0.0, "Hf": 0.04, "Ba": 0.02, "Dy": 0.0}, "lowest_empty_state_shares": {"O": 0.43, "Si": 0.0, "Hf": 0.57, "Ba": 0.0, "Dy": 0.0}, "threshold_shift_V": -1.003, "largest_force_left_eV_per_angstrom": 0.097, "dopants": {"Ba": {"effective_coordination_number": 5.85, "oxygen_bond_angstrom": 2.742, "share_of_its_oxygens_on_Si": 0.4, "share_of_its_oxygens_on_Hf": 0.6}, "Dy": {"effective_coordination_number": 5.78, "oxygen_bond_angstrom": 2.323, "share_of_its_oxygens_on_Si": 0.17, "share_of_its_oxygens_on_Hf": 0.83}}, "Si_O_Si_bridges": 45, "oxygens_on_one_Si": 6, "O_O_bonds": 0}, "structure_from_the_learned_potentials": {"cell_angstrom": [10.5, 10.5, 30.0], "elements": "O O O O O Si O Si O O O O Si O Si O Si O Si O O O O Si O Si Si Si O Si O O O Si O Si Si O Si Si O O Si O O Si O Si O O O O O O O Si Si O O O O Si O O O O O O Si O O Si O O O O Hf O Hf Hf Hf Hf O O O O O O O Hf O O O O O O Hf O Hf Hf O O O O O O Hf O O O O Hf O Hf O O O Hf O Hf O O O O Hf O O O O O Hf Hf Hf O O Hf Hf O O Hf O Hf Hf Hf O Ba Ba O Ba O O O Ba O Ba O O Dy O Ba Dy", "tags": "11101000101010011001111111101001000111111101001000110011101000000100001011211122222121222121112122121111212211212121222222112212221211111211211211111111111111111", "positions_angstrom": [[4.748, 1.717, 10.674], [2.875, 7.858, 10.217], [5.671, 4.986, 12.152], [7.817, 4.798, 8.237], [9.172, 3.098, 12.688], [1.522, 1.25, 6.486], [5.402, 3.393, 7.98], [4.64, 0.647, 6.617], [8.166, 9.388, 10.734], [2.52, 8.545, 5.666], [4.075, 4.519, 10.061], [1.077, 5.396, 6.966], [4.471, 0.408, 9.694], [9.558, 6.74, 8.198], [8.636, 4.002, 7.08], [9.409, 0.835, 9.214], [2.341, 7.184, 11.568], [3.071, 0.876, 6.372], [10.462, 2.067, 8.839], [2.058, 8.118, 12.834], [1.104, 6.334, 10.966], [7.604, 6.912, 9.85], [3.066, 0.929, 13.84], [9.135, 4.417, 13.674], [9.347, 7.425, 11.765], [10.146, 6.054, 11.499], [7.901, 7.849, 11.139], [1.106, 8.886, 6.383], [9.66, 4.265, 15.164], [4.436, 5.568, 5.985], [0.708, 10.421, 5.923], [9.788, 0.739, 11.81], [4.964, 9.688, 5.983], [10.241, 6.297, 6.778], [1.336, 2.779, 5.88], [5.994, 0.913, 11.478], [4.158, 4.654, 11.678], [7.396, 1.361, 10.777], [2.676, 2.46, 13.601], [8.69, 0.412, 10.6], [3.364, 6.03, 12.109], [7.768, 5.278, 13.565], [2.011, 4.146, 6.513], [5.432, 9.986, 10.696], [1.316, 8.785, 8.01], [4.153, 4.334, 8.464], [1.139, 2.334, 12.9], [5.995, 3.208, 6.455], [0.04, 7.7, 6.0], [4.352, 5.691, 7.605], [9.403, 5.132, 10.395], [6.126, 0.733, 13.035], [7.597, 3.036, 6.35], [9.241, 5.176, 6.111], [2.988, 10.273, 9.525], [10.374, 2.288, 11.906], [6.398, 6.074, 13.15], [9.753, 3.099, 7.821], [5.528, 6.611, 14.371], [5.626, 4.54, 5.59], [3.855, 8.33, 7.905], [4.02, 8.399, 6.275], [4.667, 7.1, 5.539], [5.421, 1.825, 5.851], [1.115, 1.322, 8.031], [6.787, 7.477, 12.275], [2.792, 3.655, 7.866], [5.012, 0.698, 8.201], [2.661, 8.774, 8.927], [3.067, 4.83, 5.471], [3.489, 3.444, 12.525], [8.626, 5.834, 9.166], [7.357, 3.537, 16.812], [9.314, 6.036, 20.943], [2.224, 2.038, 24.528], [2.384, 0.883, 20.911], [3.985, 8.546, 20.46], [2.054, 8.404, 20.802], [7.474, 8.435, 24.101], [2.222, 5.849, 23.006], [0.474, 8.436, 24.104], [0.474, 3.185, 24.103], [7.474, 6.962, 22.713], [8.747, 8.421, 20.318], [0.473, 9.687, 22.519], [8.861, 0.738, 20.922], [0.474, 1.714, 22.713], [5.725, 7.29, 24.527], [0.474, 4.437, 22.521], [6.163, 3.294, 18.337], [9.222, 9.729, 24.474], [2.286, 5.57, 20.988], [0.613, 6.316, 19.277], [7.263, 1.769, 19.218], [9.223, 2.038, 24.527], [5.721, 5.91, 20.901], [3.974, 8.435, 24.104], [7.473, 1.713, 22.713], [7.91, 2.85, 20.763], [5.723, 5.849, 23.005], [9.354, 9.57, 15.904], [0.443, 3.866, 18.135], [7.539, 4.473, 19.46], [3.894, 10.025, 19.121], [2.223, 7.289, 24.529], [2.063, 1.206, 17.056], [5.723, 0.6, 23.003], [9.224, 7.288, 24.529], [5.643, 0.473, 20.91], [5.145, 10.012, 16.045], [3.972, 4.435, 22.522], [3.603, 10.464, 17.174], [7.473, 9.686, 22.517], [4.07, 4.943, 20.194], [3.972, 9.685, 22.52], [4.516, 1.891, 18.059], [2.221, 9.73, 24.477], [2.223, 0.6, 23.004], [0.474, 6.963, 22.714], [9.224, 0.6, 23.002], [5.724, 2.039, 24.528], [5.723, 4.481, 24.479], [3.654, 7.038, 19.159], [2.564, 5.69, 16.884], [7.474, 3.185, 24.104], [3.974, 1.713, 22.714], [9.779, 3.165, 20.502], [3.973, 6.962, 22.717], [7.471, 4.436, 22.52], [2.221, 4.48, 24.48], [1.758, 7.222, 17.793], [9.224, 5.849, 23.004], [7.507, 6.667, 20.098], [4.69, 4.677, 18.234], [7.949, 6.809, 18.066], [4.065, 1.536, 20.135], [0.776, 4.444, 20.124], [9.223, 4.478, 24.477], [7.839, 9.816, 18.177], [7.385, 10.058, 20.104], [5.724, 9.731, 24.476], [0.187, 7.795, 20.6], [9.23, 8.467, 17.508], [3.974, 3.184, 24.105], [2.579, 3.331, 14.976], [0.84, 10.043, 14.325], [4.63, 9.248, 13.524], [5.253, 3.2, 20.408], [7.338, 0.786, 15.915], [0.276, 2.686, 10.348], [0.334, 8.815, 18.687], [2.653, 8.706, 16.708], [5.246, 6.965, 16.939], [6.137, 8.328, 20.12], [0.421, 0.973, 19.294], [10.301, 5.326, 12.924], [2.581, 3.386, 19.668], [2.59, 3.389, 17.275], [10.492, 6.922, 16.71], [1.815, 5.764, 14.529], [9.169, 4.853, 17.225]]}, "structure_after_r2SCAN": {"cell_angstrom": [10.5, 10.5, 30.0], "elements": "O O O O O Si O Si O O O O Si O Si O Si O Si O O O O Si O Si Si Si O Si O O O Si O Si Si O Si Si O O Si O O Si O Si O O O O O O O Si Si O O O O Si O O O O O O Si O O Si O O O O Hf O Hf Hf Hf Hf O O O O O O O Hf O O O O O O Hf O Hf Hf O O O O O O Hf O O O O Hf O Hf O O O Hf O Hf O O O O Hf O O O O O Hf Hf Hf O O Hf Hf O O Hf O Hf Hf Hf O Ba Ba O Ba O O O Ba O Ba O O Dy O Ba Dy", "tags": "11101000101010011001111111101001000111111101001000110011101000000100001011211122222121222121112122121111212211212121222222112212221211111211211211111111111111111", "positions_angstrom": [[4.785, 1.664, 10.689], [2.81, 7.823, 10.188], [5.792, 4.915, 12.035], [7.817, 4.798, 8.237], [9.172, 3.058, 12.508], [1.522, 1.25, 6.486], [5.402, 3.393, 7.98], [4.64, 0.647, 6.617], [8.192, 9.368, 10.735], [2.52, 8.545, 5.666], [4.094, 4.522, 10.033], [1.077, 5.396, 6.966], [4.48, 0.386, 9.689], [9.558, 6.74, 8.198], [8.636, 4.002, 7.08], [9.409, 0.831, 9.184], [2.354, 7.059, 11.52], [3.071, 0.876, 6.372], [10.462, 2.067, 8.839], [1.989, 7.975, 12.768], [1.217, 6.07, 10.936], [7.608, 6.911, 9.831], [3.162, 0.789, 13.395], [9.167, 4.29, 13.582], [9.514, 7.413, 11.592], [10.221, 5.973, 11.444], [8.008, 7.815, 11.111], [1.106, 8.886, 6.383], [9.754, 3.939, 14.998], [4.436, 5.568, 5.985], [0.708, 10.421, 5.923], [9.836, 0.696, 11.748], [4.964, 9.688, 5.983], [10.241, 6.297, 6.778], [1.336, 2.779, 5.88], [6.032, 0.825, 11.45], [4.248, 4.646, 11.633], [7.412, 1.328, 10.748], [2.762, 2.328, 13.378], [8.708, 0.389, 10.57], [3.522, 6.058, 12.053], [7.797, 5.148, 13.597], [2.011, 4.146, 6.513], [5.466, 9.925, 10.616], [1.316, 8.785, 8.01], [4.153, 4.334, 8.464], [1.172, 2.324, 12.807], [5.995, 3.208, 6.455], [0.04, 7.7, 6.0], [4.352, 5.691, 7.605], [9.402, 5.091, 10.364], [6.209, 0.535, 12.984], [7.597, 3.036, 6.35], [9.241, 5.176, 6.111], [2.99, 10.262, 9.535], [10.414, 2.245, 11.833], [6.486, 5.968, 13.085], [9.753, 3.099, 7.821], [5.533, 6.488, 14.237], [5.626, 4.54, 5.59], [3.855, 8.33, 7.905], [4.02, 8.399, 6.275], [4.667, 7.1, 5.539], [5.421, 1.825, 5.851], [1.115, 1.322, 8.031], [6.964, 7.388, 12.289], [2.792, 3.655, 7.866], [5.012, 0.698, 8.201], [2.661, 8.774, 8.927], [3.067, 4.83, 5.471], [3.536, 3.436, 12.407], [8.626, 5.834, 9.166], [7.418, 2.989, 16.414], [9.279, 5.425, 20.547], [2.218, 1.4, 24.101], [2.407, 0.194, 20.494], [4.007, 8.072, 20.091], [2.012, 7.779, 20.026], [7.468, 7.797, 23.674], [2.216, 5.211, 22.578], [0.468, 7.798, 23.676], [0.468, 2.547, 23.676], [7.468, 6.324, 22.286], [8.669, 7.833, 19.978], [0.467, 9.049, 22.091], [8.825, 0.13, 20.475], [0.468, 1.076, 22.286], [5.719, 6.652, 24.1], [0.468, 3.799, 22.093], [6.179, 2.755, 17.89], [9.216, 9.091, 24.047], [2.27, 5.002, 20.557], [0.463, 5.723, 18.907], [7.263, 1.169, 18.72], [9.217, 1.4, 24.1], [5.746, 5.282, 20.499], [3.968, 7.797, 23.677], [7.467, 1.074, 22.286], [7.838, 2.205, 20.336], [5.717, 5.211, 22.578], [9.41, 9.171, 15.54], [0.457, 3.207, 17.853], [7.565, 3.894, 19.011], [3.969, 9.501, 18.718], [2.217, 6.65, 24.102], [2.026, 0.66, 16.547], [5.716, -0.038, 22.575], [9.217, 6.65, 24.101], [5.647, -0.112, 20.495], [5.105, 9.559, 15.647], [3.965, 3.797, 22.095], [3.606, 9.997, 16.804], [7.467, 9.048, 22.09], [4.08, 4.393, 19.766], [3.966, 9.047, 22.092], [4.475, 1.361, 17.667], [2.215, 9.092, 24.05], [2.217, -0.038, 22.576], [0.468, 6.325, 22.287], [9.218, -0.038, 22.575], [5.717, 1.401, 24.1], [5.717, 3.843, 24.052], [3.783, 6.451, 18.872], [2.453, 5.168, 16.865], [7.467, 2.546, 23.676], [3.968, 1.075, 22.287], [9.709, 2.591, 20.152], [3.967, 6.323, 22.29], [7.465, 3.798, 22.093], [2.214, 3.842, 24.053], [1.849, 6.793, 17.751], [9.218, 5.211, 22.577], [7.493, 6.061, 19.71], [4.691, 4.108, 17.828], [7.975, 6.248, 17.695], [4.051, 1.012, 19.744], [0.732, 3.864, 19.772], [9.217, 3.84, 24.049], [7.706, 9.12, 17.716], [7.348, 9.452, 19.629], [5.718, 9.092, 24.049], [0.081, 7.24, 20.229], [9.273, 7.912, 17.022], [3.968, 2.546, 23.677], [2.705, 3.082, 14.804], [0.894, 9.98, 14.152], [4.617, 8.973, 13.205], [5.35, 2.619, 19.993], [7.343, 0.324, 15.53], [0.333, 2.679, 10.303], [0.198, 8.324, 18.354], [2.727, 8.162, 16.507], [5.372, 6.748, 16.76], [6.086, 7.734, 19.686], [0.401, 0.457, 18.884], [10.276, 5.302, 12.896], [2.634, 2.76, 19.371], [2.619, 2.908, 16.979], [10.578, 6.479, 16.397], [1.838, 5.595, 14.518], [9.184, 4.338, 17.043]]}, "notes_on_the_results": {"known_limit": "Where our DFT code holds a lanthanide's 4f shell in the core, it uses pslibrary's PAW files with an added f projector. That projector was set by agreement with VASP, so a repeat in VASP isn't wholly independent. "}, "run_times": ["melt and quench of 2 cells with the learned potential PET-MAD, 64 runs (161 atoms): 2,192 to 5,043 s each on 4 vCPUs (AMD EPYC, Intel Xeon).", "r²SCAN relaxation in our DFT code, 128 runs (161 atoms): 113 to 1,314 s each on 16 vCPUs (AMD EPYC, Intel Xeon).", "HSE06 single point in our DFT code, 4 runs (161 atoms): 537 to 1,134 s each on 16 vCPUs (AMD EPYC, Intel Xeon)."]}